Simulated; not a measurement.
{"material": "amorphous SiO₂/largely crystalline HfO₂ with an oxide layer of 50% Mg and 50% Zr", "family": "dipole layers between amorphous silica and largely crystalline hafnia", "design": {"dopant": "Zr", "codopant": "Mg", "share": 50}, "added_cations_1e14_per_cm2": {"Mg": 3.63, "Zr": 3.63}, "method": "Learned potentials made this structure. NEP89 quenched the two films, and PET-MAD relaxed them, and then, with every mass set to 25 u, melted the middle of the stack at 5000 K, held it at 3200 K for 4.5 ps, cooled it to 1400 K in 9 ps and then to 100 K, and relaxed it. r²SCAN at 500 eV (PAW, Γ point, dipole correction) then relaxed it for up to 12 steps, towards 0.12 eV/Å. Atoms tagged 0 stayed where the potentials put them, and those tagged 2 moved as one body. The undoped stacks' and crystalline oxides' values were calculated beforehand in the DFT code, with the same PAW files. A threshold shift is the vacuum step of a blank, which is the same stack with a layer of HfO₂, less this stack's.", "check_against_measurements": "This method missed its check: for six elements, differences between mean shifts were 0.32 V off, where 0.25 was allowed and predicting no change gives 0.44. That supports a large change's direction, and not its size. The other quantities are unchecked. No measured shift was compared for Zr.", "limits": "There is no silicon channel, gate metal or fixed charge, and the layer was put at the interface by hand. The potentials have no explicit long-range electrostatics. PET-MAD's energies favour large dipoles more than r²SCAN's do, so it probably exaggerates differences between layers. The slab's free faces can set its gap. The melt's height is fixed by an assumed volume for each oxide, which the added thickness mostly repeats.", "note": "This is one small glass. Its step scatters from glass to glass by 0.6 to 1.2 V, depending on the layer, so only the mean of many is a prediction. A state's shares are as the DFT code divides it among the atoms, and another division would give other shares.", "zero_of_the_shifts": "The blank only adds HfO₂ to HfO₂, which should shift nothing, yet its vacuum step lies 0.26 ± 0.05 V from that of the stack with no layer, for an unknown cause. So the zero of these shifts is unsure by about that much, and those from the blank were mostly more negative than the measured ones. This layer's mean shift is negative from the blank and positive from the stack with no layer, so the calculation doesn't show which way it moves a threshold.", "threshold_shift_of_all_cells_V": {"mean": -0.186, "standard_error": 0.068, "cells": 127, "mean_from_the_stack_with_no_layer": 0.075}, "r2SCAN": {"vacuum_step_hafnia_less_silica_eV": -1.191, "slab_gap_eV": 4.123, "highest_filled_state_shares": {"O": 0.95, "Si": 0.0, "Hf": 0.05, "Mg": 0.0, "Zr": 0.0}, "lowest_empty_state_shares": {"O": 0.41, "Si": 0.0, "Hf": 0.51, "Mg": 0.01, "Zr": 0.06}, "threshold_shift_V": -0.449, "largest_force_left_eV_per_angstrom": 0.113, "dopants": {"Mg": {"effective_coordination_number": 3.67, "oxygen_bond_angstrom": 2.009, "share_of_its_oxygens_on_Si": 0.5, "share_of_its_oxygens_on_Hf": 0.64}, "Zr": {"effective_coordination_number": 4.85, "oxygen_bond_angstrom": 2.051, "share_of_its_oxygens_on_Si": 0.41, "share_of_its_oxygens_on_Hf": 0.53}}, "Si_O_Si_bridges": 41, "oxygens_on_one_Si": 14, "O_O_bonds": 0}, "HSE06_on_that_structure": {"vacuum_step_hafnia_less_silica_eV": -1.324, "slab_gap_eV": 5.194}, "structure_from_the_learned_potentials": {"cell_angstrom": [10.5, 10.5, 29.0], "elements": "O O Si O Si O Si O O O O Si O Si O O Si O O O O O O Si O O O O Si O O O Si Si Si O O Si O O Si O Si O O Si Si O O Si O Si Si O Si Si O O O O O O O O O O O Si O O Si Si O O Hf Hf O O O Hf Hf O O O O Hf Hf O Hf O Hf Hf O O O O O O O Hf Hf O O O O O O O O O Hf Hf O O O Hf Hf O O Hf O Hf O O O O Hf O Hf Hf O Hf Hf O O O O O Hf O Hf O O O O O Mg O Mg O Zr O Zr O Zr O Zr O Mg O Mg O O O", "tags": "00001100111011010101000000110000100001011011001110101111010001100100101011122122111212212221211121221111211112211212122221222111222112221212122111111111111111111111", "positions_angstrom": [[2.664, 7.051, 7.661], [5.564, 3.476, 8.133], [6.219, 0.589, 7.163], [2.446, 10.055, 9.073], [5.161, 2.447, 11.579], [7.671, 0.432, 18.538], [6.163, 3.412, 6.632], [1.375, 8.033, 5.628], [2.369, 10.401, 12.716], [6.805, 6.911, 10.334], [0.202, 7.484, 12.414], [8.824, 4.387, 7.45], [5.993, 7.67, 16.138], [6.545, 3.529, 14.015], [7.292, 1.156, 8.275], [1.008, 5.499, 10.898], [5.41, 6.345, 6.139], [4.256, 7.398, 9.794], [6.736, 7.254, 5.829], [0.074, 10.087, 10.324], [0.376, 8.959, 7.88], [8.032, 5.595, 8.13], [9.531, 3.603, 8.69], [0.558, 3.048, 8.712], [3.46, 4.846, 8.711], [6.916, 9.828, 6.428], [5.804, 1.331, 10.595], [6.351, 9.473, 9.871], [0.179, 8.973, 6.281], [4.008, 6.889, 5.444], [3.392, 2.081, 8.733], [5.607, 4.732, 5.815], [0.635, 4.055, 11.535], [7.649, 8.38, 6.62], [3.836, 6.4, 8.588], [9.908, 4.815, 6.31], [5.872, 1.86, 6.166], [9.645, 0.263, 11.461], [5.21, 6.528, 7.737], [1.311, 7.882, 10.046], [0.551, 8.998, 16.303], [7.77, 8.082, 8.23], [5.61, 8.089, 10.43], [9.338, 6.833, 10.178], [9.162, 8.438, 5.982], [3.307, 0.58, 8.11], [8.017, 6.827, 9.211], [10.398, 1.453, 12.242], [1.839, 7.979, 16.363], [0.934, 4.253, 6.204], [4.151, 1.71, 12.596], [4.21, 3.451, 8.996], [6.975, 0.51, 9.822], [6.932, 5.121, 14.078], [1.042, 9.295, 9.316], [10.167, 7.304, 13.953], [0.987, 2.714, 5.582], [8.337, 0.768, 10.624], [1.383, 4.032, 7.733], [1.86, 5.415, 5.571], [4.829, 0.07, 7.858], [0.924, 3.035, 10.26], [9.055, 9.823, 12.637], [2.594, 0.757, 6.655], [7.766, 3.491, 6.651], [7.73, 2.557, 14.527], [0.278, 0.039, 5.775], [2.464, 6.873, 6.041], [5.073, 8.442, 11.893], [0.528, 1.597, 7.964], [0.332, 6.949, 10.9], [1.073, 1.298, 6.434], [4.898, 6.949, 19.917], [5.217, 0.003, 19.855], [4.102, 5.126, 19.361], [2.453, 8.7, 23.135], [0.982, 8.703, 21.741], [0.939, 0.044, 16.317], [8.953, 8.711, 21.534], [2.455, 1.698, 23.134], [9.334, 8.572, 19.343], [2.378, 10.126, 19.62], [3.787, 6.219, 15.476], [1.307, 10.451, 23.555], [9.287, 2.487, 17.172], [2.454, 5.196, 23.132], [10.371, 3.449, 22.019], [8.511, 7.273, 13.695], [7.708, 5.202, 23.119], [3.752, 6.949, 23.505], [5.117, 6.95, 22.029], [9.295, 1.636, 19.276], [3.751, 10.449, 23.51], [10.325, 6.934, 19.927], [0.25, 2.258, 14.677], [10.022, 10.383, 19.951], [8.954, 1.7, 21.537], [10.111, 3.641, 19.824], [0.986, 5.199, 21.736], [5.115, 10.45, 22.031], [8.732, 4.254, 18.007], [5.246, 3.629, 14.998], [7.657, 2.948, 19.188], [0.8, 1.737, 18.568], [3.699, 8.704, 21.549], [10.239, 8.673, 14.887], [7.549, 8.089, 18.684], [7.386, 5.119, 16.968], [2.136, 3.769, 16.638], [6.229, 8.702, 21.735], [5.118, 3.449, 22.028], [6.58, 9.282, 17.57], [5.115, 3.441, 19.947], [6.231, 1.698, 21.742], [3.759, 1.84, 18.249], [10.372, 6.951, 22.017], [3.499, 8.506, 19.477], [9.004, 6.954, 23.487], [6.561, 10.448, 23.554], [7.706, 8.702, 23.12], [8.957, 5.202, 21.534], [3.83, 8.119, 15.996], [1.307, 3.45, 23.555], [9.002, 10.453, 23.497], [3.703, 1.697, 21.548], [5.9, 1.833, 17.031], [5.908, 1.746, 19.039], [4.485, 8.95, 17.764], [7.709, 1.699, 23.125], [10.369, 10.453, 22.022], [3.751, 3.446, 23.504], [5.8, 5.646, 15.892], [2.454, 1.592, 19.662], [6.231, 5.202, 21.734], [6.562, 3.454, 23.55], [1.31, 6.948, 23.55], [7.622, 10.021, 15.971], [9.002, 3.452, 23.49], [0.964, 2.041, 16.464], [3.703, 5.196, 21.548], [0.929, 5.264, 19.354], [0.985, 1.702, 21.74], [6.563, 6.952, 23.548], [2.424, 3.92, 19.57], [2.518, 6.638, 19.046], [2.8, 1.743, 15.269], [1.68, 5.639, 15.936], [4.7, 4.722, 17.457], [9.379, 2.665, 13.416], [9.603, 4.229, 12.19], [1.869, 1.683, 13.363], [1.706, 3.541, 12.616], [7.827, 9.278, 14.059], [4.058, 9.42, 14.661], [4.356, 10.054, 12.853], [10.464, 5.234, 17.648], [4.017, 2.853, 16.47], [6.302, 3.224, 12.441], [7.693, 1.522, 16.264], [0.316, 6.055, 14.656], [8.221, 5.632, 12.664], [4.504, 3.533, 10.589], [6.36, 10.281, 13.408], [10.112, 8.667, 17.567]]}, "structure_after_r2SCAN": {"cell_angstrom": [10.5, 10.5, 29.0], "elements": "O O Si O Si O Si O O O O Si O Si O O Si O O O O O O Si O O O O Si O O O Si Si Si O O Si O O Si O Si O O Si Si O O Si O Si Si O Si Si O O O O O O O O O O O Si O O Si Si O O Hf Hf O O O Hf Hf O O O O Hf Hf O Hf O Hf Hf O O O O O O O Hf Hf O O O O O O O O O Hf Hf O O O Hf Hf O O Hf O Hf O O O O Hf O Hf Hf O Hf Hf O O O O O Hf O Hf O O O O O Mg O Mg O Zr O Zr O Zr O Zr O Mg O Mg O O O", "tags": "00001100111011010101000000110000100001011011001110101111010001100100101011122122111212212221211121221111211112211212122221222111222112221212122111111111111111111111", "positions_angstrom": [[2.664, 7.051, 7.661], [5.564, 3.476, 8.133], [6.219, 0.589, 7.163], [2.446, 10.055, 9.073], [5.202, 2.387, 11.532], [7.88, 0.159, 18.434], [6.163, 3.412, 6.632], [1.375, 8.033, 5.628], [2.482, 10.272, 12.616], [6.854, 6.866, 10.31], [0.314, 7.406, 12.353], [8.824, 4.387, 7.45], [6.171, 7.438, 16.018], [6.698, 3.32, 13.93], [7.292, 1.156, 8.275], [1.071, 5.424, 10.841], [5.41, 6.345, 6.139], [4.282, 7.38, 9.803], [6.736, 7.254, 5.829], [0.056, 9.955, 10.307], [0.376, 8.959, 7.88], [8.032, 5.595, 8.13], [9.531, 3.603, 8.69], [0.558, 3.048, 8.712], [3.46, 4.846, 8.711], [6.916, 9.828, 6.428], [5.8, 1.272, 10.529], [6.364, 9.43, 9.864], [0.179, 8.973, 6.281], [4.008, 6.889, 5.444], [3.392, 2.081, 8.733], [5.607, 4.732, 5.815], [0.729, 3.99, 11.513], [7.649, 8.38, 6.62], [3.836, 6.4, 8.588], [9.908, 4.815, 6.31], [5.872, 1.86, 6.166], [9.67, 0.168, 11.445], [5.21, 6.528, 7.737], [1.384, 7.81, 9.979], [0.739, 8.748, 16.216], [7.77, 8.082, 8.23], [5.663, 8.031, 10.423], [9.403, 6.799, 10.133], [9.162, 8.438, 5.982], [3.307, 0.58, 8.11], [8.062, 6.823, 9.196], [10.502, 1.333, 12.172], [2.009, 7.703, 16.266], [0.934, 4.253, 6.204], [4.215, 1.636, 12.557], [4.21, 3.451, 8.996], [7.001, 0.463, 9.805], [7.078, 4.915, 14.016], [1.074, 9.241, 9.303], [10.284, 7.136, 13.876], [0.987, 2.714, 5.582], [8.352, 0.698, 10.631], [1.383, 4.032, 7.733], [1.86, 5.415, 5.571], [4.829, 0.07, 7.858], [0.975, 2.975, 10.236], [9.101, 9.723, 12.626], [2.594, 0.757, 6.655], [7.766, 3.491, 6.651], [7.895, 2.367, 14.433], [0.278, 0.039, 5.775], [2.464, 6.873, 6.041], [5.217, 8.309, 11.931], [0.528, 1.597, 7.964], [0.408, 6.88, 10.842], [1.073, 1.298, 6.434], [5.097, 6.644, 19.799], [5.501, -0.306, 19.706], [4.297, 4.824, 19.255], [2.682, 8.394, 23.014], [1.212, 8.397, 21.62], [1.166, -0.218, 16.234], [9.182, 8.405, 21.413], [2.684, 1.392, 23.013], [9.518, 8.272, 19.24], [2.624, 9.841, 19.558], [3.971, 5.952, 15.387], [1.536, 10.145, 23.435], [9.492, 2.202, 17.066], [2.683, 4.89, 23.011], [10.6, 3.143, 21.898], [8.628, 7.104, 13.61], [7.937, 4.895, 22.998], [3.981, 6.642, 23.384], [5.346, 6.644, 21.908], [9.506, 1.334, 19.162], [3.98, 10.143, 23.389], [10.534, 6.64, 19.804], [0.409, 2.035, 14.622], [10.23, 10.077, 19.837], [9.183, 1.394, 21.416], [10.313, 3.346, 19.697], [1.215, 4.892, 21.615], [5.344, 10.144, 21.911], [8.921, 3.966, 17.903], [5.412, 3.382, 14.91], [7.867, 2.66, 19.088], [1.012, 1.435, 18.478], [3.928, 8.398, 21.428], [10.39, 8.476, 14.822], [7.725, 7.811, 18.576], [7.568, 4.841, 16.879], [2.323, 3.52, 16.555], [6.458, 8.395, 21.615], [5.347, 3.143, 21.908], [6.733, 9.036, 17.531], [5.321, 3.149, 19.831], [6.46, 1.392, 21.621], [3.958, 1.54, 18.136], [10.602, 6.644, 21.897], [3.665, 8.171, 19.372], [9.233, 6.647, 23.366], [6.79, 10.142, 23.433], [7.935, 8.395, 23.0], [9.186, 4.896, 21.413], [3.993, 7.852, 15.895], [1.536, 3.144, 23.435], [9.232, 10.147, 23.376], [3.932, 1.391, 21.427], [6.107, 1.587, 16.926], [6.128, 1.473, 18.923], [4.639, 8.632, 17.678], [7.938, 1.393, 23.004], [10.598, 10.147, 21.901], [3.98, 3.14, 23.384], [5.983, 5.409, 15.813], [2.668, 1.307, 19.563], [6.46, 4.895, 21.614], [6.791, 3.148, 23.429], [1.539, 6.641, 23.429], [7.772, 9.779, 15.91], [9.231, 3.146, 23.369], [1.16, 1.78, 16.386], [3.932, 4.89, 21.428], [1.122, 4.953, 19.229], [1.214, 1.395, 21.619], [6.792, 6.646, 23.428], [2.624, 3.614, 19.482], [2.711, 6.324, 18.936], [2.976, 1.514, 15.161], [1.819, 5.379, 15.809], [4.896, 4.451, 17.356], [9.553, 2.544, 13.388], [9.698, 4.117, 12.155], [2.0, 1.551, 13.265], [1.787, 3.456, 12.591], [7.874, 9.088, 14.01], [4.136, 9.18, 14.576], [4.467, 9.945, 12.835], [10.656, 4.937, 17.528], [4.201, 2.597, 16.378], [6.424, 3.073, 12.356], [7.878, 1.278, 16.14], [0.441, 5.864, 14.534], [8.319, 5.469, 12.606], [4.537, 3.511, 10.588], [6.435, 10.198, 13.438], [10.301, 8.406, 17.475]]}, "run_times": ["melt and quench of 2 cells with the learned potential PET-MAD, 64 runs (164 atoms): 2,145 to 4,724 s each on 4 vCPUs (AMD EPYC, Intel Xeon).", "r²SCAN relaxation, 127 runs (164 atoms): 98 to 1,416 s each on 16 vCPUs (AMD EPYC, Intel Xeon).", "HSE06 single point, 4 runs (164 atoms): 370 to 740 s each on 16 vCPUs (AMD EPYC, Intel Xeon)."]}